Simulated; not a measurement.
{"material": "Ta₂C on 6H-SiC(000-1)", "family": "contacts to silicon carbide", "design": {"semiconductor": "6H-SiC", "face": "(000-1)", "contact": "Ta2C"}, "name": "Ta₂C on 6H-SiC(000-1)", "semiconductor": "6H-SiC", "semiconductor_face": "(000-1)", "contact": "Ta2C", "contact_structure": "relaxed from COD 8101059", "contact_space_group": "P-3m1", "spin": "none, so any magnetic order is left out", "terminating_element": null, "segregated_element": null, "method": "Periodic cells of alternating semiconductor and contact, each with two interfaces and its own orientation of the contact, which takes the strain. The learned potential PET-MAD chose each cell's endings and arrangement. Our DFT code then relaxed all but the semiconductor's middle in r²SCAN (PAW, 480 eV). A barrier joins r²SCAN's Fermi level to the bulk's HSE06 band edges through the electrostatic potential in that middle, with spin–orbit coupling in the valence edge. It is the named face's, and the interface energy is the mean of that face's and the opposite one's. The interface energy is against the bulk semiconductor and the strained contact, whose strain energy is the learned potential's, at the chemical potentials given, which are in the middle of any range that is left free, and against the pure element for any added atoms. That with no reservoir has each cell at the potentials that favour it least, of those that the two crystals allow. A relaxation has settled once its forces are under 0.12 eV/Å and the next step promises under 0.03 eV, or once they are under 0.35 eV/Å and two steps have gained under 0.03 eV.", "check_against_measurements": {"summary": "This method failed its comparison with measurements on such contacts. Against 8 published barriers of cleanly laid or reacted contacts on bare 6H-SiC, it was 0.39 eV off (root mean square), and 0.18 eV too high on average. Seven more, on oxygen-covered 3C-SiC, were 0.71 eV too low. Over all 15, the difference between two contacts was 0.51 eV off, which is worse than the 0.41 eV of predicting none, and had the right sign in only 12 of 23 pairs that differ by 0.2 eV or more. Most compounds, and interface energies, are unchecked. The calculated gaps are 0.11 to 0.14 eV under the measured ones in Hara's thesis (Kyoto University). So these values are this method's, and aren't known to be a real contact's.", "properties": {}}, "notes": ["with one cell, the barrier is that of the arrangement found, and another search could give a different one", "on this polar face the barrier is rough, as the potential's slope in the semiconductor's middle is followed in a straight line to the face", "every interface is clean and at 0 K; the search lets the outer 3 to 4 Å of each crystal mix, which for a reactive metal can take up most or all of the contact, as that may be only 11 Å thick", "the search is short and can miss the lowest arrangement, and the barriers have no image lowering or band bending", "the k-mesh is shifted to leave out the zone's centre, so states at a band's very edge aren't sampled; a negative barrier means that the Fermi level lies in the band, and its size is rough", "VASP supplied the band edges' small steps from the k-mesh to the true extrema, and the spin–orbit shift", "the search could add or remove outer atoms, so the element that meets the contact needn't be the one that usually ends this face"], "electron_barrier_eV": 0.08, "hole_barrier_eV": 2.83, "hse06_band_gap_eV": 2.91, "interface_energy_J_per_m2": 1.33, "interface_energy_with_no_reservoir_J_per_m2": 1.68, "values_are": "means over the cells", "cells_without_a_result": 0, "barrier_standard_error_eV": 0.27, "barrier_standard_error_is": "from the 0.27 eV by which such a contact's cells usually scatter", "chemical_potentials_against_the_elements_eV": {"Si": -0.36, "C": -0.36, "Ta": -0.92}, "cells": [{"contact_face": "(0001)", "contact_strains_percent": [-1.1, -1.1], "area_angstrom2": 24.6, "formula": "C33Si27Ta18", "electron_barrier_eV": 0.08, "hole_barrier_eV": 2.83, "interface_energy_J_per_m2": 1.33, "rough_electron_barrier_at_the_opposite_face_eV": 0.01, "k_mesh": [6, 6, 1], "largest_force_eV_per_angstrom": 0.073, "relaxation_settled": true, "thickest_mixed_layer_angstrom": 0.0, "contact_atoms": 27, "contact_atoms_over_3.6_angstrom_from_the_semiconductors": 21, "structure_from_the_learned_potential": {"lattice_angstrom": [[4.615, 2.664, 0.0], [-4.615, 2.664, 0.0], [1.549, -0.892, 36.562]], "species": ["Ta", "Ta", "Ta", "C", "C", "C", "Ta", "Ta", "Ta", "Si", "Si", "Si", "C", "C", "C", "Si", "Si", "Si", "C", "C", "C", "Si", "Si", "Si", "C", "C", "C", "Si", "Si", "Si", "C", "C", "C", "Si", "Si", "Si", "C", "C", "C", "Si", "Si", "Si", "C", "C", "C", "Si", "Si", "Si", "C", "C", "C", "Si", "Si", "Si", "C", "C", "C", "Si", "Si", "Si", "Ta", "Ta", "Ta", "C", "C", "C", "Ta", "Ta", "Ta", "Ta", "Ta", "Ta", "C", "C", "C", "Ta", "Ta", "Ta"], "cartesian_positions_angstrom": [[3.078, 1.783, -14.948], [1.54, 4.448, -14.948], [0.002, 1.783, -14.948], [1.539, 2.671, -13.688], [4.616, 2.671, -13.688], [-1.538, 2.671, -13.688], [3.075, 3.559, -12.412], [1.537, 0.894, -12.412], [-0.001, 3.559, -12.412], [1.537, 4.442, -10.355], [-1.54, 4.442, -10.356], [-0.001, 1.778, -10.356], [3.075, 3.554, -9.762], [1.537, 0.889, -9.762], [-0.002, 3.554, -9.762], [3.076, 3.555, -7.858], [1.537, 0.891, -7.857], [-0.001, 3.555, -7.857], [-0.001, 5.331, -7.26], [-1.539, 2.667, -7.26], [1.538, 2.667, -7.26], [-1.538, 2.666, -5.345], [0.001, 0.001, -5.345], [1.539, 2.665, -5.345], [1.539, 0.888, -4.729], [-1.538, 0.889, -4.73], [0.001, 3.553, -4.729], [1.538, 0.888, -2.831], [-1.538, 0.888, -2.831], [0.0, 3.553, -2.831], [0.0, 1.776, -2.204], [1.538, 4.441, -2.204], [-1.538, 4.441, -2.204], [0.0, 1.776, -0.317], [1.538, 4.441, -0.317], [-1.538, 4.441, -0.317], [-1.538, 2.664, 0.307], [0.0, 0.0, 0.307], [1.538, 2.664, 0.307], [-1.538, 2.664, 2.2], [0.0, 0.0, 2.2], [1.538, 2.664, 2.2], [0.0, 1.776, 2.831], [1.538, 4.441, 2.831], [-1.538, 4.441, 2.831], [0.0, 1.773, 4.712], [1.538, 4.437, 4.712], [-1.539, 4.438, 4.712], [1.538, 0.884, 5.352], [-1.538, 0.885, 5.352], [-0.0, 3.549, 5.352], [-1.538, 0.884, 7.228], [1.54, 0.884, 7.228], [0.001, 3.549, 7.228], [0.001, -0.004, 7.864], [-1.537, 2.66, 7.864], [1.539, 2.66, 7.863], [0.003, 0.002, 9.729], [-1.535, 2.665, 9.73], [1.541, 2.665, 9.729], [-1.532, 0.889, 11.674], [-3.071, 3.553, 11.674], [0.006, 3.553, 11.674], [0.005, 1.775, 12.945], [-1.533, 4.439, 12.946], [-3.071, 1.775, 12.946], [-4.61, 2.661, 14.205], [1.543, 2.661, 14.205], [-1.533, 2.661, 14.205], [1.545, 0.889, 16.645], [-1.531, 0.889, 16.645], [0.007, 3.554, 16.645], [3.083, 1.777, 17.914], [0.007, 1.777, 17.914], [-3.07, 1.777, 17.914], [-1.532, 2.663, 19.182], [0.006, -0.001, 19.182], [1.545, 2.663, 19.182]]}, "structure_relaxed_in_r2scan": {"lattice_angstrom": [[4.615, 2.664, 0.0], [-4.615, 2.664, 0.0], [1.541, -0.908, 36.535]], "species": ["Ta", "Ta", "Ta", "C", "C", "C", "Ta", "Ta", "Ta", "Si", "Si", "Si", "C", "C", "C", "Si", "Si", "Si", "C", "C", "C", "Si", "Si", "Si", "C", "C", "C", "Si", "Si", "Si", "C", "C", "C", "Si", "Si", "Si", "C", "C", "C", "Si", "Si", "Si", "C", "C", "C", "Si", "Si", "Si", "C", "C", "C", "Si", "Si", "Si", "C", "C", "C", "Si", "Si", "Si", "Ta", "Ta", "Ta", "C", "C", "C", "Ta", "Ta", "Ta", "Ta", "Ta", "Ta", "C", "C", "C", "Ta", "Ta", "Ta"], "cartesian_positions_angstrom": [[3.074, 1.771, -14.962], [1.536, 4.436, -14.962], [-0.002, 1.771, -14.962], [1.537, 2.664, -13.735], [4.614, 2.664, -13.735], [-1.54, 2.664, -13.735], [3.077, 3.554, -12.463], [1.538, 0.89, -12.463], [0.0, 3.554, -12.463], [1.538, 4.442, -10.388], [-1.539, 4.442, -10.388], [-0.001, 1.777, -10.388], [3.076, 3.554, -9.743], [1.538, 0.889, -9.743], [-0.001, 3.554, -9.743], [3.076, 3.552, -7.863], [1.538, 0.888, -7.863], [-0.0, 3.552, -7.863], [-0.0, 5.328, -7.243], [-1.539, 2.664, -7.243], [1.538, 2.664, -7.243], [-1.538, 2.664, -5.347], [-0.0, 0.0, -5.347], [1.538, 2.664, -5.347], [1.538, 0.888, -4.719], [-1.538, 0.888, -4.719], [-0.0, 3.553, -4.719], [1.538, 0.888, -2.831], [-1.538, 0.888, -2.831], [0.0, 3.553, -2.831], [0.0, 1.776, -2.204], [1.538, 4.441, -2.204], [-1.538, 4.441, -2.204], [0.0, 1.776, -0.317], [1.538, 4.441, -0.317], [-1.538, 4.441, -0.317], [-1.538, 2.664, 0.307], [0.0, 0.0, 0.307], [1.538, 2.664, 0.307], [-1.538, 2.664, 2.2], [0.0, 0.0, 2.2], [1.538, 2.664, 2.2], [0.0, 1.776, 2.831], [1.538, 4.441, 2.831], [-1.538, 4.441, 2.831], [-0.0, 1.775, 4.722], [1.538, 4.439, 4.722], [-1.538, 4.439, 4.722], [1.538, 0.887, 5.352], [-1.538, 0.886, 5.352], [0.0, 3.551, 5.352], [-1.537, 0.888, 7.243], [1.54, 0.888, 7.243], [0.001, 3.552, 7.243], [0.002, -0.0, 7.86], [-1.537, 2.664, 7.86], [1.54, 2.665, 7.86], [0.002, 0.002, 9.747], [-1.537, 2.668, 9.747], [1.541, 2.668, 9.747], [-1.536, 0.888, 11.644], [-3.074, 3.552, 11.644], [0.003, 3.552, 11.644], [0.003, 1.78, 12.93], [-1.536, 4.444, 12.93], [-3.074, 1.78, 12.93], [-4.612, 2.671, 14.175], [1.541, 2.672, 14.175], [-1.536, 2.672, 14.175], [1.542, 0.878, 16.607], [-1.534, 0.878, 16.607], [0.004, 3.542, 16.607], [3.081, 1.768, 17.872], [0.004, 1.768, 17.872], [-3.072, 1.768, 17.872], [-1.533, 2.659, 19.137], [0.005, -0.006, 19.137], [1.543, 2.659, 19.137]]}}], "notes_on_the_results": {"notes": ["the search could add or remove atoms at the chemical potentials given, as if from a reservoir, and the interface energy includes what that gained; had the two crystals been their only source, with pure elements left over, the same cells would give 1.68 J/m², or less if those elements reacted in turn"]}, "run_times": ["structure search with the learned potential PET-MAD, 2 runs (78 to 181 atoms): 539 to 831 s each on 16 vCPUs (AMD EPYC).", "r²SCAN relaxation in our DFT code (78 atoms): 76 s on 16 vCPUs (Intel Xeon).", "r²SCAN single point in our DFT code (78 atoms): 163 s on 16 vCPUs (AMD EPYC)."]}